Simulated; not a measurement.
{"formula": "Mg2B24C", "space_group": "P-4n2", "property": "point defect", "of": {"defect": "B vacancy", "site": ["B", "8i", 0.0797, 0.3252, 0.5985]}, "method": {"name": "HSE06 supercell at one k-point, with the atoms held where r²SCAN left them after a search in PBEsol, and corrected for its size", "program": "VASP 6.6.1, with our DFT code for the band gap and the permittivities, and pydefect 0.10.1 for the correction", "known_error": "This sort of defect wasn't checked systematically, but donors' levels deeper than 0.1 eV were 0.3 eV from measured ones on average, and anion vacancies' 0.5 eV."}, "notes": ["VASP then ran HSE06 on six of the defect's structures and on the perfect cell, with the atoms held. Those are the states that were stable in r²SCAN or might become so, and the hybrid hasn't tested any other charge. The valence-band top is the perfect cell's highest level, moved by r²SCAN's step from its k-point to the true top, and the gap of 3.4 eV is HSE06's by our DFT code.", "Only the nearest neighbours are listed, so longer bonds may be left out.", "The remaining notes are on the crystal's structure and ground state.", "The gap in r²SCAN is typically 20 to 30% too narrow, by our tests."], "caution": "Some of these results are doubtful; see the notes after them.", "values": {"host_band_gap_eV": 3.39, "stable_charges": [1, 0, -1, -2, -3], "transition_levels": [{"charges": "+1/0", "above_valence_band_eV": 0.35, "below_conduction_band_eV": 3.04}, {"charges": "0/-1", "above_valence_band_eV": 0.91, "below_conduction_band_eV": 2.48}, {"charges": "-1/-2", "above_valence_band_eV": 1.78, "below_conduction_band_eV": 1.61}, {"charges": "-2/-3", "above_valence_band_eV": 3.1, "below_conduction_band_eV": 0.29}]}, "structure": {"cell": {"a": 8.947, "c": 5.077}, "sites": [["Mg", "2a", 0, 0, 0], ["Mg", "2c", 0, 0.5, 0.25], ["B", "8i", 0.0778, 0.2407, 0.9153], ["B", "8i", 0.0797, 0.3252, 0.5985], ["B", "8i", 0.0926, 0.7692, 0.0874], ["B", "8i", 0.0985, 0.6938, 0.4164], ["B", "8i", 0.116, 0.1283, 0.6245], ["B", "8i", 0.2354, 0.2514, 0.4149], ["C", "2b", 0, 0, 0.5]], "relaxed_in": "r²SCAN", "starting_structure": "a calculated one from the Materials Project"}, "ground_state": {"method": "r²SCAN", "program": "our DFT code", "energy_above_hull_meV_per_atom": 0, "magnetic_order": "none"}, "notes_on_the_results": {"notes": ["Charges from +3 to −3 were calculated, in a supercell of 108 atoms whose images lie 10.2 Å apart. There, at one mean-value k-point, away from Γ, VASP relaxed 20 defect structures with PBEsol, and then, with r²SCAN, the best at each charge that the defect held. A relaxation stops, often at its first step in the second functional, once it is predicted to gain under 4 meV more in the first or 8 meV in the second, and that gain is counted. One that runs out of steps may have up to 50 meV left. The size correction (after Kumagai and Oba) uses a static permittivity of 10.2. Of three sites it is on the one that is lowest at a charge of +1, by 0.33 and 0.39 eV in PBEsol. Its other charges were started only there, and on another site its levels may differ. Of the six sites that B has, only three were calculated.", "As the Fermi level rises through the gap, the defect's charge goes from +1 to 0, then −1, then −2, then −3. (+1/0) lies 0.35 eV above the valence-band top and 3.04 eV below the conduction-band bottom. (0/−1) lies 0.91 eV above the valence-band top and 2.48 eV below the conduction-band bottom. (−1/−2) lies 1.78 eV above the valence-band top and 1.61 eV below the conduction-band bottom. (−2/−3) lies 3.10 eV above the valence-band top and 0.29 eV below the conduction-band bottom.", "Counting from the valence-band top, the study from r²SCAN's energies, in the same gap, has (+1/0) at 0.52 eV; (0/−1) at 1.14 eV; (−1/−2) at 1.94 eV; (−2/−3) at 3.30 eV.", "At a charge of +1, one Mg atom nearby moves 1.9 Å towards the site, and then has 8 B at 2.22 to 2.70 Å. At a charge of 0, with one unpaired electron and 50% of the atoms' spin on three B, one Mg atom nearby moves 1.9 Å towards the site, and then has 8 B at 2.21 to 2.67 Å. At a charge of −1, one Mg atom nearby moves 1.8 Å towards the site, and then has 8 B at 2.17 to 2.64 Å. At a charge of −2, with one unpaired electron and 49% of the atoms' spin on one B, one Mg atom nearby moves 1.8 Å towards the site, and then has 7 B at 2.12 to 2.54 Å. At a charge of −3, one Mg atom nearby moves 1.8 Å towards the site, and then has 6 B at 2.03 to 2.45 Å.", "That near the conduction-band bottom, and at so high a charge, (−2/−3) may not lie in the gap at all, given the error of the correction for the cell's size.", "HSE06 often makes so wide a gap too narrow, by a few tenths of an eV or, in the widest, by over 2 eV, so levels may lie further from one edge or both than is given, and one just inside the true gap may be missed."]}, "run_times": {"this_property": ["Our DFT code, r²SCAN single point (54 atoms, 24 k-points): 19 s on 4 vCPUs (AMD EPYC).", "Our DFT code, HSE06 single point with band energies (54 atoms, 45 k-points, bands at 1 k-point): 2.7 min on 16 vCPUs (AMD EPYC).", "Our DFT code, r²SCAN single point with band energies (54 atoms, 54 k-points, bands at 4 k-points): 11 s on 16 vCPUs (AMD EPYC).", "Our DFT code, r²SCAN DFPT Γ-point phonons, permittivity and Born charges with their ground state (54 atoms, 54 k-points, further k-points of its own for the field's response): 3.8 min on 16 vCPUs (AMD EPYC).", "pydefect, finite-size charge corrections, 28 runs: 2 to 3 s each on 4 vCPUs, summing to 59 s.", "Its runs, timed or not, include those on the perfect crystal, and the semilocal search for the defect's structures."]}}